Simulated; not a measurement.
{"formula": "MoS2", "space_group": "P6_3/mmc", "property": "point defect", "of": {"defect": "In on Mo's site"}, "method": {"name": "DD-RSH-CAM supercell at one k-point, with the atoms relaxed from where r²SCAN+rVV10 left them after a search in PBEsol, and corrected for its size, with r²SCAN+rVV10's changes of energy in a larger supercell of 114 atoms", "program": "VASP 6.6.1, with our DFT code for the band gap and the permittivities, and pydefect 0.10.1 for the correction", "known_error": "This sort of defect wasn't checked systematically, but donors' levels deeper than 0.1 eV were 0.4 eV from measured ones on average, and anion vacancies' 0.2 eV; those tests had no larger supercell and no relaxation in the hybrid. This method failed a later check on impurities of many sorts, though it would have passed without the cases in Ge. It missed 6 of 24 measured levels, and we allowed at most a fifth. With each missed one put at a band edge, it was off by 19% of the gap on average, and a guess of mid-gap by 28%. That leaves out 82 more, which it hadn't settled or hadn't been run for. Of the 17 in hosts other than Ge it missed 3, and was off by 14%, against that guess's 25%."}, "notes": ["Charges from +1 to −1 were calculated, in a supercell of 54 atoms whose images lie 9.5 Å apart. There, at one mean-value k-point, away from Γ, VASP relaxed eleven defect structures with PBEsol, and then, with r²SCAN+rVV10, the best at each charge that the defect held. A relaxation stops, often at its first step in the second functional, once it is predicted to gain under 4 meV more in the first or 8 meV in the second, and that gain is counted. One that runs out of steps may have up to 50 meV left. The size correction (after Kumagai and Oba) uses a static permittivity of 5.8 to 14.8 by axis.", "No charge more negative than −1 was calculated, though it may reach one, so a level may be missing. This In has three valence electrons fewer than the Mo that it replaces, so the defect could take electrons as far as a charge of −3, and may well have further acceptor levels. Only the nearest neighbours are listed, so longer bonds may be left out."], "caution": "Some of these results are doubtful; see the notes after them.", "structure": {"cell": {"a": 3.173, "c": 12.435}, "sites": [["Mo", "2c", "1/3", "2/3", 0.25], ["S", "4f", "1/3", "2/3", 0.6249]], "relaxed_in": "r²SCAN+rVV10", "starting_structure": "a measured one from the Crystallography Open Database"}, "values": {"host_band_gap_eV": 1.47, "stable_charges": [0, -1], "further_charges_may_be_stable": true, "transition_levels": [{"charges": "0/-1", "above_valence_band_eV": 0.45, "below_conduction_band_eV": 1.03}], "capture_of_a_carrier": {"charge_before": 0, "captures": "electron", "zero_phonon_line_eV": 1.03, "relaxation_energy_eV": 0.04, "mean_phonon_energy_meV": null, "huang_rhys_factor": null, "classical_barrier_to_nonradiative_capture_eV": null, "emission_peak_if_radiative_eV": 0.98, "emission_width_at_300_K_eV": 0.11}}, "ground_state": {"method": "r²SCAN+rVV10", "program": "our DFT code", "energy_above_hull_meV_per_atom": 0, "magnetic_order": "none"}, "notes_on_the_results": {"notes": ["VASP then relaxed the perfect cell and three of the defect's structures in DD-RSH-CAM, on the same lattice but without dispersion forces. The perfect cell's atoms moved by up to 0.02 Å, which gained 0.23 eV, and the defect's structures were given the same moves beforehand. The valence-band top is the perfect cell's highest level, moved by r²SCAN's step from its k-point to the true top. The gap of 1.47 eV is DD-RSH-CAM's by our DFT code on r²SCAN's structure, less the 0.01 eV by which relaxing narrowed it at the cell's k-point. DD-RSH-CAM's share of exact exchange falls from 100% at short range to 8% at long range, which is the inverse of the crystal's electronic permittivity, and is half way between at 0.3 Å. Where a band edge is made of d levels whose shell isn't full, DD-RSH-CAM's gap can be far too wide: by 1 to 3 eV in the monoxides from MnO to NiO (Liu et al., 2020, J. Phys.: Condens. Matter 32, 015502). In our tests it is 0.7 eV too wide in TiO₂, whose shell is empty, and in LiCoO₂, whose cobalt has no moment, it is 6.5 eV where HSE06 gives 4.2.", "With r²SCAN+rVV10, VASP also relaxed the states that are stable or nearly so in a larger supercell, of 114 atoms whose images lie 13.8 Å apart, and corrected them likewise. That changed their energies by +0.02 eV at +1, −0.07 eV at 0 and −0.11 eV at −1. DD-RSH-CAM wasn't run in that cell, and its energies at those charges are given the same changes.", "As the Fermi level rises through the gap, the defect's charge goes from 0 to −1. (0/−1) lies 0.45 eV above the valence-band top and 1.03 eV below the conduction-band bottom. No positive state was found to be stable in the gap (though the crossing (+1/0) lies only 0.45 eV inside the valence band).", "Counting from the valence-band top, the study from r²SCAN+rVV10's energies, in HSE06's gap of 1.5 eV, has (0/−1) at 0.43 eV. That puts (0/−1) 1.04 eV below HSE06's conduction-band bottom.", "At a charge of −1, it has 6 S at 2.55 Å, where Mo had 6 S at 2.39 Å. At a charge of 0, with one unpaired electron and 88% of the atoms' spin on six Mo, it has 6 S at 2.56 Å, where Mo had 6 S at 2.39 Å.", "The defect's own relaxation in DD-RSH-CAM gained 0.03 eV at +1, 0.01 eV at 0 and 0.01 eV at −1.", "At a charge of 0 the defect can capture an electron from the conduction-band bottom, which frees 1.03 eV. The atoms then move, by 0.9 amu^½ Å in mass-weighted distance, and give 0.04 eV to phonons, so the emission peaks at 0.98 eV. They relax too little within the cell for the phonons' energy to be told from noise, but by a classical estimate the band is 0.11 eV wide at half its height at 300 K. As it came, that energy is 34 meV, for a Huang–Rhys factor of 1.3, which is only for information. The two states' parabolas cross 5.6 eV up, which is the classical barrier to capture without light. Any error in DD-RSH-CAM's gap passes into these energies. With so little relaxation the barrier can't be told from noise either. This hybrid's light wasn't checked against measurement.", "Not every starting structure settled in the search for a distortion that traps a hole at a charge of −1, so a lower state at a charge of 0 may have been missed.", "In r²SCAN another spin lay about as low at a charge of −1. The hybrid wasn't run with that spin, so such a charge may be more stable than it seems here.", "The functionals r²SCAN+rVV10, HSE06 and DD-RSH-CAM agree that this defect can turn negative (an acceptor level), and that it is stable at a charge of 0 and −1. A level counts here however deep it is, and needn't dope the crystal. Further charges may be stable in each. The one level that can be compared is (0/−1): r²SCAN+rVV10, HSE06 and DD-RSH-CAM put it 29%, 31% and 31% of the way up their gaps, and differ by 2% of the gap. These results aren't independent: each hybrid starts from r²SCAN+rVV10's structures and spins and tries no other charge, and r²SCAN+rVV10 takes HSE06's band edges.", "Across a series of dopants on Mo's site in this crystal, r²SCAN+rVV10, HSE06 and DD-RSH-CAM agree on the trend of the levels that all three give as values. Among 20 dopants, 224 pairs of those levels have the same charges and lie at least 5% of the gap apart in some functional, and all three put 224 of these pairs in the same order. That leaves out any level that one of them doesn't settle, on which they may agree less. On whether a dopant can turn positive, negative, both or neither anywhere in the gap, they agree for 19 of the 20 whose stable charges all three give.", "The remaining notes are on the crystal's structure and ground state.", "At its size, the gap in r²SCAN+rVV10 is typically 20 to 40% too narrow, by our tests, and can be under half the real one."]}, "run_times": {"this_property": ["Our DFT code, r²SCAN DFPT permittivity and Born charges with their ground state (6 atoms, 243 k-points, further k-points of its own for the field's response): 32 s on 4 vCPUs (Intel Xeon).", "Our DFT code, RPA@r²SCAN dielectric matrix at one q-point with its ground state (6 atoms, 9 k-points, 973 empty bands, 150 eV screening cutoff): 5 s on 16 vCPUs (AMD EPYC).", "Our DFT code, DD-RSH-CAM single point (6 atoms, 243 k-points): 16 s on 16 vCPUs (AMD EPYC).", "Our DFT code, DD-RSH-CAM's screened stand-in single point with band energies (6 atoms, 243 k-points, bands at 4 k-points): 43 s on 16 vCPUs (AMD EPYC).", "Our DFT code, r²SCAN single point, 2 runs (6 atoms): 4 s (98 k-points) and 9 s (432 k-points) on 4 vCPUs (Intel Xeon).", "Our DFT code, r²SCAN single point with band energies, 4 runs (6 atoms): from 7 s (98 k-points, bands at 8 k-points) to 11 s (98 k-points, bands at 79 k-points) on 4 vCPUs (Intel Xeon), summing to 34 s.", "Our DFT code, HSE06 single point with band energies (6 atoms, 243 k-points, bands at 4 k-points): 47 s on 16 vCPUs (Intel Xeon).", "Our DFT code, r²SCAN DFPT Γ-point phonons, permittivity and Born charges with their ground state (6 atoms, 243 k-points, further k-points of its own for the field's response): 12 s on 16 vCPUs (Intel Xeon).", "pydefect, finite-size charge corrections, 18 runs: 2 to 3 s each on 4 vCPUs (AMD EPYC), summing to 43 s.", "Its runs, timed or not, include those on the perfect crystal, and the semilocal search for the defect's structures."]}}